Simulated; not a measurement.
{"formula": "Na2AgSnCl8", "space_group": "P-1", "property": "magnetic ordering temperature, exchange couplings and magnons", "method": {"name": "r²SCAN+rVV10 fit to collinear orders' energies, with a classical Monte Carlo", "program": "The DFT code and UppASD 6.0.2", "known_error": "Our tests had too few crystals with such spins to give its error."}, "notes": ["The couplings are from the energies of collinear orders, with the relaxed crystal held. 14 runs were made, in cells of up to 24 atoms. The k-meshes have 32 to 48 points.", "The magnons are from linear spin-wave theory without anisotropy.", "The Curie–Weiss temperature is much rougher than an ordering temperature, and can have the wrong sign where couplings compete.", "A coupling's neighbours are the number of such pairs that an atom of its first site has, on average.", "With the same couplings, quantum spins S would have mean-field and Curie–Weiss temperatures (S + 1)/S times as large as these classical ones.", "The values leave out spin–orbit coupling.", "The remaining notes are on the crystal's structure and ground state.", "Without a U, the gap in r²SCAN+rVV10 of a compound with moments on an open d shell can be several times too narrow.", "r²SCAN+rVV10 can choose the wrong magnetic order, or give one to a crystal that really has none."], "caution": "The crystal's structure or ground state is in some doubt; see the notes after the results.", "structure": {"cell": {"a": 6.414, "b": 6.897, "c": 7.782, "alpha": 71.89, "beta": 69.83, "gamma": 72.33}, "sites": [["Na", "2i", 0.44, 0.3811, 0.2868], ["Ag", "1a", 0, 0, 0], ["Sn", "1b", 0, 0, 0.5], ["Cl", "2i", 0.2352, 0.0884, 0.6498], ["Cl", "2i", 0.2154, 0.6388, 0.5481], ["Cl", "2i", 0.2713, 0.0876, 0.1966], ["Cl", "2i", 0.2123, 0.6467, 0.032]], "relaxed_in": "r²SCAN+rVV10", "starting_structure": "a calculated one from the Alexandria database"}, "values": {"neel_temperature_K": 23, "mean_field_temperature_K": 33, "curie_weiss_temperature_K": -34, "model_keeps_the_order": true, "magnon_bandwidth_meV": 17, "fastest_magnon_speed_km_per_s": 16, "slowest_magnon_speed_km_per_s": 4.4, "mean_spins_with_what_they_induce_μB": {"Ag": 1.0}, "chief_couplings": [{"pair": "Ag–Ag", "distance_Å": 6.41, "neighbours": 2, "spins": "parallel", "J_meV": -0.05}, {"pair": "Ag–Ag", "distance_Å": 7.78, "neighbours": 2, "spins": "opposed", "J_meV": -2.04}, {"pair": "Ag–Ag", "distance_Å": 7.86, "neighbours": 2, "spins": "opposed", "J_meV": -1.59}, {"pair": "Ag–Ag", "distance_Å": 8.2, "neighbours": 2, "spins": "opposed", "J_meV": -0.72}]}, "ground_state": {"method": "r²SCAN+rVV10", "program": "dft", "energy_above_hull_meV_per_atom": 47, "magnetic_order": "antiferromagnetic"}, "notes_on_the_results": {"notes": ["They are fitted to E = −Σ J e·e over pairs of unit vectors, so a positive J favours parallel spins. There are 6 couplings, out to 8.6 Å, which take in those of longer bonds. Of the couplings, 2 are too small to tell from none, and taken as none. The fit misses the energies by 0.03 meV per spin, where those energies span 8.7 meV per spin. Divalent silver is like divalent copper, for which KCuF₃ came out over four times too warm, and it has hardly been tested here.", "All of one atom's couplings add up to: Ag +8.58 meV. In such a sum each counts as positive where it favours this order. In the model, parallel spins lie 8.7 meV per spin above this order, with the structure held.", "In the model this order is stable against every small turn, so no spiral, canting or other order lies lower.", "The remaining notes are on the crystal's structure and ground state.", "The crystal's relaxation moved far from the starting structure."]}, "run_times": {"this_property": ["r²SCAN+rVV10 single point, 14 runs (24 atoms, spin-polarised): from 14 s to 34 s (both of those: 40 k-points) on 16 vCPUs (Intel Xeon), summing to 5.3 min.", "UppASD, classical Heisenberg Monte Carlo temperature scan with the model's ground state and spin waves (2 spins and 8 couplings per cell, supercells of some thousands of spins): 19 s on 16 vCPUs (AMD EPYC).", "Together these used 90 vCPU-minutes."]}}